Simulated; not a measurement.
{"formula": "GaTiV3Se8", "space_group": "R3m", "property": "relaxed structure and formation energy", "method": {"name": "r²SCAN", "program": "dft", "known_error": "On compounds other than oxides and halides in our tests, it missed measured formation enthalpies by 0.06 eV per atom and volumes by 1.6% on average. Its competing phases and elements may have used any of our builds. Put on one zero, their energies agreed within 0.13 meV per atom in nine of ten, but about one magnetic run in fifty ended in another state."}, "notes": ["A learned potential took the relaxation's first steps, and DFT finished it. No distortion of lower symmetry was looked for, except any that an order of spins or orbitals brings, so the crystal may be unstable against one.", "The hull is built from a list of measured and predicted phases of these elements, in the same method. Most of those were relaxed by a learned potential and then loosely by DFT, which in a few left the potential's cell as it was.", "In our tests the cohesive energies of 22 transition metals missed by 0.4 eV per atom on average, and a compound carries its elements' errors in proportion.", "A label such as Se1 counts that element's sites, in the structure's order.", "Our list of phases has no other structure of this formula, so none was compared.", "r²SCAN can choose the wrong magnetic order, or give one to a crystal that really has none."], "caution": "Some of these results are doubtful; see the notes after them.", "structure": {"cell": {"a": 7.308, "c": 18.057}, "sites": [["Ga", "3a", 0, 0, 0], ["Ti", "3a", 0, 0, 0.3906], ["V", "9b", 0.189, 0.811, 0.2038], ["Se", "3a", 0, 0, 0.1359], ["Se", "3a", 0, 0, 0.6275], ["Se", "9b", 0.1695, 0.8305, 0.4557], ["Se", "9b", 0.1789, 0.8211, 0.9524]], "relaxed_in": "r²SCAN", "before_relaxation": {"source": "a guess, made by putting other elements into another crystal's structure, and relaxing or resizing it with learned potentials", "space_group": "R3m", "cell": {"a": 7.319, "c": 18.075}, "sites": [["Ga", "3a", 0, 0, 0], ["Ti", "3a", 0, 0, 0.3899], ["V", "9b", 0.1869, 0.8131, 0.2036], ["Se", "3a", 0, 0, 0.1357], ["Se", "3a", 0, 0, 0.626], ["Se", "9b", 0.1691, 0.8309, 0.4545], ["Se", "9b", 0.1786, 0.8214, 0.9523]]}}, "values": {"formation_energy_eV_per_atom": -1.039, "energy_above_hull_meV_per_atom": 0, "cohesive_energy_eV_per_atom": 4.25, "band_gap_eV": 0.09, "gap_is_direct": false, "least_direct_gap_eV": 0.4, "density_g_per_cm3": 5.38, "volume_Å3_per_atom": 21.41, "magnetic_order": "ferromagnetic", "kind_of_order_is_decided_in_this_method": false, "net_moment_μB_per_formula_unit": 6.0, "dimensions_of_bonding": 3, "is_polar": true, "nearest_neighbours_Å": {"Ga–Se": 2.42, "Ti–Se": 2.45, "V–Se": 2.45}, "neighbours": {"Ga": "4 Se (3 at 2.42 and 1 at 2.45 Å) [GaSe₄ tetrahedron]", "Ti": "6 Se (3 at 2.45 and 3 at 2.72 Å) and 3 V at 3.21 Å [TiSe₆ octahedron, uneven bonds, angles 77 to 99°]", "V": "6 Se at 2.45 to 2.69 Å, 2 V at 3.16 Å and 1 Ti at 3.21 Å [VSe₆ octahedron, angles 77 to 100°]", "Se1": "1 Ga at 2.45 Å and 3 V at 2.69 Å", "Se2": "3 V at 2.45 Å", "Se3": "1 Ti at 2.45 Å and 2 V at 2.49 Å", "Se4": "1 Ga at 2.42 Å, 2 V at 2.66 Å and 1 Ti at 2.72 Å"}, "lowest_mixture_of_other_formulas": [{"formula": "V5Se8", "space_group": "C2/m", "share_of_atoms": 0.429, "formation_energy_eV_per_atom": -0.98, "structure_is_from": "the Materials Project"}, {"formula": "GaTi2V2Se8", "space_group": "Imm2", "share_of_atoms": 0.429, "formation_energy_eV_per_atom": -1.118, "structure_is_by_analogy": true}, {"formula": "Ga2Se3", "space_group": "Cc", "share_of_atoms": 0.11, "formation_energy_eV_per_atom": -0.704, "structure_is_from": "the Materials Project"}, {"formula": "TiSe2", "space_group": "P-3m1", "share_of_atoms": 0.033, "formation_energy_eV_per_atom": -1.297, "structure_is_from": "the Materials Project"}], "energy_above_that_mixture_meV_per_atom": -20}, "notes_on_the_results": {"notes": ["Through its 4 Se, Ga shares corners with 3 Ti and 9 V. Through its 6 Se, Ti shares edges with 6 V, and corners with 3 Ga. Through its 6 Se, V shares edges with 2 Ti and 4 V, and corners with 3 Ga.", "The formation energy is relative to α-Ga, ω-Ti (lower in r²SCAN than its usual form), bcc V and trigonal Se.", "The relaxed crystal is itself among the listed phases, one built by analogy with a form of GaCrV₃Se₈.", "The magnetic order is undecided, since the lowest states are too close to rank with confidence.", "The gap depends on the order: in r²SCAN and on the same k-points, another state, with opposed spins and no net moment, has a gap of 0.67 eV.", "The Ti ions lie on a symmetry axis and, by a rough count from the net moment, may have their d level partly filled, and no run started from a Jahn–Teller distortion that alternates from ion to ion. So r²SCAN could have missed a gap that needs such a distortion, or an order of the orbitals or charges.", "The band gap runs from the top of the valence bands at the zone-boundary point k = (0, 0.5, 1) in the majority spin to the bottom of the conduction bands at Γ in the other. The least direct gap within one spin lies at Γ. Here k is in the reciprocal axes of the conventional cell.", "Calculated moments can open a gap as narrow as this crystal's in one that is really a metal, as r²SCAN's do in TaSe₂, though a real gap may also be wider."]}, "run_times": {"relaxation_and_ground_state": ["The learned potential PET-OMat, first guess at the structure, which DFT may not use (13 atoms): 8 s on 4 vCPUs (AMD EPYC).", "r²SCAN single point, 2 runs (13 atoms): 19 s (196 k-points, light settings) and 25 s (50 k-points, spin-polarised) on 4 vCPUs (AMD EPYC).", "r²SCAN single point, 20 runs (spin-polarised): from 10 s (13 atoms, 6×6×6 k-mesh, light settings) to 81 s (26 atoms, 108 k-points, light settings) on 16 vCPUs (AMD EPYC), summing to 12 min.", "r²SCAN relaxation, 2 runs (spin-polarised): 26 s (13 atoms, 5×5×5 k-mesh, 6 steps) and 55 s (26 atoms, 36 k-points, 7 steps) on 16 vCPUs (AMD EPYC).", "r²SCAN single point, 4 runs (spin-polarised, light settings): from 34 s (13 atoms, 196 k-points) to 1.8 min (26 atoms, 108 k-points) on 16 vCPUs (AMD EPYC), summing to 4.6 min.", "r²SCAN single point with band energies, 2 runs (13 atoms, 400 k-points, spin-polarised): 25 s (bands at 16 k-points) and 43 s (bands at 102 k-points) on 16 vCPUs (AMD EPYC).", "Together these used 5.1 vCPU-hours."]}}